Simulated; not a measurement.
{"series": "Sc(CH3NC(CH3)NCH2)Cp2* (Cp is cyclopentadienyl, C5H5), on the clean faces of conductors", "what_changes": "the face", "about": "These values are gathered from the members' own records, and the series may have further members that aren't given here. A pair of members is compared in the methods that have both. The methods disagree on it if two put it in opposite orders, each by more than any stated margin, and it's otherwise too close to tell if one is within that margin. Signs are counted likewise. A percentage is null where the mean size is within the margin. Agreement between methods doesn't show that they're right.", "quantities": [{"quantity": "the energy of Sc(solid) + 14 CH4(g) + 2 NH3(g) → Sc(CH3NC(CH3)NCH2)Cp2* + 22 H2(g), in eV", "methods_and_checks": ["Plane-wave PAW DFT. rev-vdW-DF2 made the structures and vibrations, from starts that learned potentials proposed, and r²SCAN+rVV10, optB88-vdW and RPBE are single points on those structures. optB88-vdW is close kin to rev-vdW-DF2, so their agreement shows little, and RPBE has no dispersion, so it binds large fragments too weakly. A star marks what is adsorbed. Each fragment is alone in its cell on a clean face, where a film that grows is crowded and rough. Energies are electronic, with no zero-point energy unless they say so. Against 9 binding energies of H, O and small molecules on Ru, Rh and Ir, derived from measurements, the mean absolute error was 0.33 eV (29% of the mean size) in rev-vdW-DF2, 0.49 (43%) in r²SCAN+rVV10, 0.33 (29%) in optB88-vdW and 0.29 (25%) in RPBE. In rev-vdW-DF2, all of them were too strong. RPBE's error is mostly that of NH₃ and two alkanes, which it binds too weakly or not at all. In rev-vdW-DF2, 7 differences between them of over 0.2 eV (0.61 on average) were 25% off, and 100% had the right sign. So rev-vdW-DF2 missed our pass mark (0.2 eV and 25%, with differences under 50% off and 85% right in sign). Trends between faces are barely tested. No measured case had a halogen, a precursor or a large ligand, or was on Mo or a compound. In all 26 whole reactions that were checked against tabulated enthalpies (of metal halides, carbonyls and RuO₄), all four methods put the way from the gaseous precursor to the film too far uphill, by a mean 1.6 to 1.9 eV a molecule (47% to 57% of the mean size). Their spread doesn't show this error, and how it's shared among the steps is unknown."], "members": [{"member": "Al₃Sc(111)", "note": "In DFT 1 of its 4 starts didn't stay whole, and the lowest of those became ScCp2* + CH3NC(CH3)NCH2*, so this minimum may be a high and short-lived one, whose energy is no guide to how strongly the face binds it.", "rev-vdW-DF2": 11.5, "r²SCAN+rVV10": 13.3, "optB88-vdW": 11.09, "RPBE": 15.69}, {"member": "ScSi(010)", "note": "It has a ring that lies on the slab, and holds its Sc by only one carbon, so it's well on the way to splitting.", "rev-vdW-DF2": 10.31, "r²SCAN+rVV10": 12.12, "optB88-vdW": 9.83, "RPBE": 15.26}], "agreement": {"margin": 0.05, "all methods but RPBE": {"on_each_member's_sign": {"agree": 2, "disagree": 0}, "on_each_pair's_order": {"agree": 1, "disagree": 0}}, "all methods": {"on_each_member's_sign": {"agree": 2, "disagree": 0}, "on_each_pair's_order": {"agree": 1, "disagree": 0}}, "r²SCAN+rVV10 against rev-vdW-DF2": {"on_each_member's_sign": {"agree": 2, "disagree": 0}, "on_each_pair's_order": {"agree": 1, "disagree": 0}, "mean_difference": 1.8, "mean_absolute_difference_as_percent_of_the_mean_size": 16.6, "mean_absolute_difference_in_changes_between_members_as_percent_of_their_mean_size": 0.8}, "optB88-vdW against rev-vdW-DF2": {"on_each_member's_sign": {"agree": 2, "disagree": 0}, "on_each_pair's_order": {"agree": 1, "disagree": 0}, "mean_difference": -0.445, "mean_absolute_difference_as_percent_of_the_mean_size": 4.1, "mean_absolute_difference_in_changes_between_members_as_percent_of_their_mean_size": 5.9}, "RPBE against rev-vdW-DF2": {"on_each_member's_sign": {"agree": 2, "disagree": 0}, "on_each_pair's_order": {"agree": 1, "disagree": 0}, "mean_difference": 4.57, "mean_absolute_difference_as_percent_of_the_mean_size": 41.9, "mean_absolute_difference_in_changes_between_members_as_percent_of_their_mean_size": 63.9}}}]}